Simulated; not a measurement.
{"formula": "Sr3CaRh", "space_group": "Ima2", "property": "optical response and colour of a metal", "method": {"name": "r²SCAN", "program": "dft", "known_error": "In our tests on 21 metals, its reflectance near 633 nm missed the measured one by 4 percentage points in the median, but by 19 to 28 in copper, TiN and AuAl₂, and in an earlier test by 38 in VN."}, "notes": ["The spectrum is that of independent particles, without local fields or spin–orbit coupling. The free electrons' damping isn't calculated, but taken as 0.1 eV. The transitions between bands are smeared by 0.1 eV, and their lifetimes, which would smooth peaks and dips, are left out.", "A reflectance is a flat surface's at normal incidence, and the colour is that of its mirror reflection in daylight. They and ε are means over polarisations. The film is free-standing and has that mean ε, and the sunlight is AM1.5G. The sphere is far smaller than the wavelength, and a value for a range is a mean over photon energy. The dip is the lowest clear local minimum from 390 to 750 nm, and its place is only rough.", "The lowest plasmon is taken as the first energy at which ε₁ rises through zero with an ε₂ under 2, or under 5 if that zero is sharp. The strongest peak of energy loss can lie far higher."], "structure": {"cell": {"a": 9.663, "b": 8.873, "c": 9.355}, "sites": [["Sr", "4b", 0.25, 0.0584, 0], ["Sr", "8c", 0.0484, 0.6979, 0.1983], ["Ca", "4b", 0.25, 0.061, 0.4059], ["Rh", "4b", 0.25, 0.1355, 0.6963]], "relaxed_in": "r²SCAN", "starting_structure": "a calculated one from the Alexandria database"}, "values": {"unscreened_plasma_energy_of_free_electrons_eV": 2.38, "least_unscreened_plasma_energy_over_polarisations_eV": 2.32, "polarisation_of_plasmon_and_onset": "none, as they are those of the mean ε", "lowest_plasmon_eV": 5.62, "interband_onset_eV": null, "reflectance_percent": {"450 nm": 49, "550 nm": 47, "633 nm": 53, "650 nm": 54}, "permittivity_at_633_nm": {"ε1": -4.1, "ε2": 7.8}, "dip_in_reflectance": {"wavelength_nm": 520, "reflectance_percent": 46}, "interband_ε2": {"0.5 eV": 53, "0.75 eV": 46, "1 eV": 31, "1.25 eV": 17, "1.5 eV": 12, "2 eV": 7.5, "3 eV": 4.9, "5 eV": 1.7}, "plasmonic_quality_−ε1/ε2_at_633_nm": 0.53, "colour_CIELAB": {"L*": 75, "a*": 5, "b*": -1, "C*": 5}, "sunlight_absorbed_by_an_opaque_piece_percent": 41, "daylight_through_a_10_nm_film_percent": 49, "width_of_hyperbolic_range_eV": 0.0, "absorption_of_a_small_sphere_in_water_um2_per_um3": {"400 to 700 nm": 40, "700 to 1350 nm": 8.7}, "mean_interband_ε2_from_800_to_2500_nm": 31}, "ground_state": {"method": "r²SCAN", "program": "dft", "energy_above_hull_meV_per_atom": 31, "magnetic_order": "none"}, "notes_on_the_results": {"notes": ["The free electrons' plasma energy is 2.38 eV (2.3 along a, 2.5 along b and 2.4 along c). The mean ε₁ first rises through zero at 0.46 eV, but with an ε₂ of 60 that is too damped to count as a plasmon. The lowest zero that is sharp, or has little loss, is the plasmon at 5.62 eV. By axis, the lowest plasmons are: 5.59 eV (a zero at 0.31 eV is too damped) along a, 5.65 eV along b and none under 8 eV (a zero at 0.39 eV is too damped) along c.", "The mean ε₂ of the transitions between bands is already over 1 at 0.3 eV, the lowest energy that is looked at, so no onset is given. A clear window, in which it stays under 1 just above the plasmon, is looked for only where the plasmon lies under 5 eV.", "At 633 nm, depending on the polarisation, it reflects 49% along a, 57% along b and 52% along c, a contrast of 7 points by the unrounded values.", "Between 0.5 and 5 eV, a small sphere of it in water absorbs with its most prominent peak at 3.88 eV, where its cross-section for each volume is 116 μm² per μm³ and ε is −2.1 + 2.4i for the polarisation that absorbs most. The sphere's plasmon needs ε₁ near −3.5 and a small ε₂.", "From 5.80 eV to 6.94 eV, ε₁ is negative for one polarisation and positive for another, and that is the widest of several such stretches. But to count as hyperbolic it has to be larger in size than ε₂ in both, and no such range is 0.05 eV wide. Within that stretch it comes nearest at 6.52 eV, where ε is 0.22 + 1.7i along a, 0.43 + 1.4i along b and −0.35 + 1.7i along c.", "The remaining notes are on the crystal's structure and ground state.", "The crystal's relaxation began in space group C2 with 10 atoms in the primitive cell, and ended within 0.03 Å of the higher symmetry of space group Ima2."]}, "run_times": {"this_property": ["r²SCAN single point with independent-particle optics (10 atoms, 180 k-points, 213 bands, k·p interpolation between the k-points): 2.3 min on 16 vCPUs (Intel Xeon)."]}}